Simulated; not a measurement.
{"formula": "Cu2(PO4)(OH)", "space_group": "P2_1/c", "property": "effective masses", "method": {"name": "r²SCAN without spin–orbit coupling or phonons, as the bare bands' conductivity masses, averaged over each edge's carriers at 300 K", "program": "The DFT code and BoltzTraP2 26.3.1"}, "notes": ["A carrier's mass is the harmonic mean over directions.", "The distance to the next band is the least at one k-point, among the states within 0.1 eV of the edge.", "The moments are held in their order, which a real crystal may have lost at 300 K. Another order, even of nearly the same energy, can halve or double a heavy mass.", "The remaining notes are on the crystal's structure and ground state.", "r²SCAN can choose the wrong magnetic order, or give one to a crystal that really has none."], "caution": "Some of these results are doubtful; see the notes after them.", "structure": {"cell": {"a": 5.872, "b": 8.4, "c": 9.971, "beta": 126.35}, "sites": [["Cu", "4e", 0.1567, 0.1247, 0.1382], ["Cu", "4e", 0.2511, 0.0014, 0.5011], ["H", "4e", 0.4357, 0.2097, 0.4225], ["P", "4e", 0.2244, 0.7491, 0.2321], ["O", "4e", 0.0575, 0.6148, 0.6022], ["O", "4e", 0.1309, 0.5896, 0.1315], ["O", "4e", 0.1537, 0.7521, 0.8563], ["O", "4e", 0.3753, 0.103, 0.3761], ["O", "4e", 0.4573, 0.2261, 0.6775]], "relaxed_in": "r²SCAN", "starting_structure": "a measured one from the Crystallography Open Database"}, "values": {"electron_mass_mₑ": 11, "electron_masses_by_direction_mₑ": {"at 3° from c": 5.7, "along b": 16, "at 3° from the normal to the bc plane": 25}, "electron_density_of_states_mass_mₑ": 8.1, "effective_density_of_conduction_states_at_300_K_per_cm3": 5.8e+20, "distance_to_the_next_conduction_band_of_its_spin_eV": 0.0, "hole_mass_mₑ": 6.7, "hole_masses_by_direction_mₑ": {"along c": 4.2, "along b": 8.0, "normal to the bc plane": 12}, "hole_density_of_states_mass_mₑ": 5.9, "effective_density_of_valence_states_at_300_K_per_cm3": 3.6e+20, "distance_to_the_next_valence_band_of_its_spin_eV": 0.0}, "ground_state": {"method": "r²SCAN", "program": "dft", "energy_above_hull_meV_per_atom": 3, "magnetic_order": "antiferromagnetic"}, "notes_on_the_results": {"notes": ["The gap of these bands, 1.17 eV, is well under HSE06's, 3.83, but HSE06 can overstate the gaps of such compounds, so either may be the nearer.", "The magnetic cell is twice as large as the crystal's primitive cell. That folds the bands, so the next band can be the same one, brought from another wavevector.", "The remaining notes are on the crystal's structure and ground state.", "Without a U, the gap in r²SCAN of a compound with moments on an open d shell can be several times too narrow."], "on_the_method": {"known_error": "We have no test on magnets or on bands as narrow as its electrons' and holes', whose masses depend strongly on the functional, and whose real carriers often hop as small polarons."}}, "run_times": {"this_property": ["r²SCAN single point with band energies, 8 runs (72 atoms, 60 k-points, spin-polarised): from 1.7 min (bands at 26 k-points) to 6.3 min (bands at 160 k-points) on 16 vCPUs (AMD EPYC), summing to 34 min.", "BoltzTraP2, band interpolation and Boltzmann transport (72 atoms, 38 bands, 280 irreducible k-points): 9 s on 4 vCPUs (AMD EPYC).", "Together these used 9.1 vCPU-hours."]}}